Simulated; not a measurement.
{"formula": "Sr4BiO(PO4)3", "space_group": "P2_1/m", "property": "refractive index and optical absorption", "method": {"name": "r²SCAN with spin–orbit coupling, by independent particles, with the shift that would give HSE06's gap without the coupling, and without excitons, local fields or phonons", "program": "dft", "known_error": "In our tests it missed 15 measured gaps of compounds of Tl, Pb or Bi by 0.4 eV on average, mostly too low, and eight refractive indices were 4% too high."}, "notes": ["Each transition is smeared by 0.1 eV, which limits how well an onset is placed.", "The remaining notes are on the crystal's structure and ground state.", "With spin–orbit coupling a gap in r²SCAN is usually too narrow, so it needn't be nearer the real one than the gap without."], "caution": "The crystal's structure or ground state is in some doubt; see the notes after the results.", "structure": {"cell": {"a": 9.63, "b": 7.27, "c": 9.804, "beta": 119.72}, "sites": [["Sr", "2e", 0.0106, 0.25, 0.2354], ["Sr", "2e", 0.2283, 0.25, 0.9818], ["Sr", "4f", 0.3374, 0.0016, 0.6739], ["Bi", "2e", 0.7638, 0.25, 0.7605], ["P", "2e", 0.3882, 0.25, 0.362], ["P", "2e", 0.63, 0.25, 0.0365], ["P", "2e", 0.965, 0.25, 0.5946], ["O", "2e", 0.1476, 0.25, 0.6726], ["O", "2e", 0.3312, 0.25, 0.4833], ["O", "2e", 0.5228, 0.25, 0.8561], ["O", "2e", 0.5274, 0.25, 0.1177], ["O", "2e", 0.5718, 0.25, 0.4419], ["O", "2e", 0.8846, 0.25, 0.4149], ["O", "2e", 0.9692, 0.25, 0.9688], ["O", "4f", 0.0949, 0.5806, 0.3518], ["O", "4f", 0.2631, 0.577, 0.9072], ["O", "4f", 0.3218, 0.0801, 0.2523]], "relaxed_in": "r²SCAN", "starting_structure": "a calculated one from the Materials Project"}, "values": {"refractive_index_at_long_wavelengths": 1.76, "electronic_permittivity": 3.09, "refractive_index_at_589_nm": 1.78, "refractive_index_at_589_nm_by_polarisation": {"along b": 1.77, "at 24° from a": 1.78, "at 54° from c": 1.81}, "birefringence_at_long_wavelengths": 0.037, "birefringence_at_589_nm": 0.04, "abbe_number": 42, "onset_of_direct_absorption_at_1_per_μm_eV": 4.8, "onset_above_band_gap_eV": 0.0, "onset_of_direct_absorption_at_10_per_μm_eV": 4.86, "direct_absorption_at_589_nm_per_μm": 0, "efficiency_of_an_ideal_solar_cell_0.5_μm_thick_by_direct_absorption_percent": 0.0}, "ground_state": {"method": "r²SCAN", "program": "dft", "energy_above_hull_meV_per_atom": 7, "magnetic_order": "none"}, "notes_on_the_results": {"notes": ["Every transition is moved up by 0.81 eV, which without the coupling would make the least direct gap 5.69 eV, as in HSE06. The coupling narrows r²SCAN's least direct gap by 0.89 eV, to 3.99 eV, which the shift makes 4.80 eV. It narrows r²SCAN's band gap by 0.73 eV, and the same change turns the 5.53 eV in HSE06 into 4.80 eV.", "All polarisations reach 1 per μm together, at 4.80 eV.", "Up to 12 eV, the mean ε₂, smoothed by 0.1 eV, has peaks of 0.94 at 5.0 eV, 0.83 at 5.8 eV, 1.0 at 6.6 eV and 2.4 at 7.2 eV.", "Without the coupling, by the same functional and shift, absorption would reach 1 per μm at 5.69 eV, which is 0.16 eV above its band gap of 5.53 eV; the spread between polarisations would be 0.13 eV; the index at 589 nm would be 1.77; the Abbe number would be 47.7; a film's efficiency would be 0.0%.", "The remaining notes are on the crystal's structure and ground state.", "The ground state's band edges weren't searched for again with spin–orbit coupling, so its gap with that may be too wide.", "Without spin–orbit coupling, a wide gap in r²SCAN of an oxide of Bi is typically within about 10% of the measured edge of absorption."]}, "run_times": {"this_property": ["r²SCAN single point (42 atoms, 16 k-points): 22 s on 4 vCPUs (AMD EPYC).", "HSE06 single point with band energies (42 atoms, 12 k-points, bands at 6 k-points): 33 s on 32 vCPUs (AMD EPYC).", "r²SCAN+SOC single point with band energies (42 atoms, 16 k-points, with a search for the band edges over many further k-points): 39 s on 16 vCPUs (AMD EPYC).", "r²SCAN+SOC single point with independent-particle optics (42 atoms, 36 k-points, 288-point k-mesh for the optics, 630 bands): 18 min on 16 vCPUs (AMD EPYC).", "r²SCAN single point with independent-particle optics, 2 runs (42 atoms, 36 k-points, 315 bands): 52 s (18-point k-mesh for the optics, k·p interpolation between the k-points) and 2.4 min (288-point k-mesh for the optics) on 16 vCPUs (AMD EPYC).", "Together these used 6.2 vCPU-hours."]}}